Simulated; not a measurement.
{"formula": "Mg2HfZr", "space_group": "P2_1/m", "property": "optical response and colour of a metal", "method": {"name": "r²SCAN", "program": "dft", "known_error": "In our tests on 21 metals, its reflectance near 633 nm missed the measured one by 4 percentage points in the median, but by 19 to 28 in copper, TiN and AuAl₂, and in an earlier test by 38 in VN."}, "notes": ["The spectrum is that of independent particles, without local fields or spin–orbit coupling. The free electrons' damping isn't calculated, but taken as 0.1 eV. The transitions between bands are smeared by 0.1 eV, and their lifetimes, which would smooth peaks and dips, are left out.", "A reflectance is a flat surface's at normal incidence, and the colour is that of its mirror reflection in daylight. They and ε are means over polarisations. The film is free-standing and has that mean ε, and the sunlight is AM1.5G. The sphere is far smaller than the wavelength, and a value for a range is a mean over photon energy. The dip is the lowest clear local minimum from 390 to 750 nm, and its place is only rough.", "The lowest plasmon is taken as the first energy at which ε₁ rises through zero with an ε₂ under 2, or under 5 if that zero is sharp. The strongest peak of energy loss can lie far higher. Over 8 eV ε₁ often grazes zero, so the plasmon can be many eV wide, and another zero could have counted. Its energy hasn't been tested against measurement."], "structure": {"cell": {"a": 5.597, "b": 3.202, "c": 10.52, "beta": 100.6}, "sites": [["Mg", "2e", 0.1282, 0.25, 0.1254], ["Mg", "2e", 0.3732, 0.25, 0.8731], ["Hf", "2e", 0.5411, 0.25, 0.3836], ["Zr", "2e", 0.9536, 0.25, 0.6179]], "relaxed_in": "r²SCAN", "starting_structure": "a calculated one from the Alexandria database"}, "values": {"unscreened_plasma_energy_of_free_electrons_eV": 3.61, "least_unscreened_plasma_energy_over_polarisations_eV": 2.63, "polarisation_of_plasmon_and_onset": "in the direction in which the crystal conducts best", "lowest_plasmon_eV": 14.57, "interband_onset_eV": null, "reflectance_percent": {"450 nm": 61, "550 nm": 65, "633 nm": 62, "650 nm": 60}, "permittivity_at_633_nm": {"ε1": -4.0, "ε2": 28}, "dip_in_reflectance": {"wavelength_nm": 700, "reflectance_percent": 58}, "interband_ε2": {"0.5 eV": 75, "0.75 eV": 36, "1 eV": 38, "1.25 eV": 37, "1.5 eV": 29, "2 eV": 28, "3 eV": 12, "5 eV": 4.9}, "plasmonic_quality_−ε1/ε2_at_633_nm": 0.14, "colour_CIELAB": {"L*": 84, "a*": -3, "b*": 2, "C*": 4}, "sunlight_absorbed_by_an_opaque_piece_percent": 36, "daylight_through_a_10_nm_film_percent": 18, "width_of_hyperbolic_range_eV": 0.0, "absorption_of_a_small_sphere_in_water_um2_per_um3": {"400 to 700 nm": 14, "700 to 1350 nm": 4.7}, "mean_interband_ε2_from_800_to_2500_nm": 40}, "ground_state": {"method": "r²SCAN", "program": "dft", "energy_above_hull_meV_per_atom": 57, "magnetic_order": "none"}, "notes_on_the_results": {"notes": ["The free electrons' plasma energy is 3.61 eV (4.1 along a, 3.9 along b and 2.6 perpendicular to the ab plane). The plasmon is given for light polarised in the direction in which the crystal conducts best. That polarisation's ε₁ first rises through zero at 1.75 eV, but with an ε₂ of 22 that is too damped to count as a plasmon. The lowest zero that is sharp, or has little loss, is the plasmon at 14.57 eV.", "For light polarised in the direction in which the crystal conducts best, the ε₂ of the transitions between bands is already over 1 at 0.3 eV, the lowest energy that is looked at, so no onset is given. A clear window, in which it stays under 1 just above the plasmon, is looked for only where the plasmon lies under 5 eV.", "At 633 nm, depending on the polarisation, the reflectance runs from 60 to 64%, a contrast of 4 points.", "The absorption of a small sphere of it in water has no strong, clear peak between 0.5 and 5 eV, but rises to 111 μm² per μm³ by 5 eV. The sphere's plasmon needs ε₁ near −3.5 and a small ε₂.", "From 0.38 eV to 1.25 eV, ε₁ is negative for one polarisation and positive for another, and that is the widest of several such stretches. But to count as hyperbolic it has to be larger in size than ε₂ in both, and no such range is 0.05 eV wide. Within that stretch it comes nearest at 0.85 eV, where ε is −23 + 35i along b and 23 + 36i perpendicular to the ab plane.", "The remaining notes are on the crystal's structure and ground state.", "Another structure of this formula, one from OQMD in space group P4mm, lies 53 meV per atom below the crystal."]}, "run_times": {"this_property": ["r²SCAN single point with independent-particle optics (8 atoms, 320 k-points, 133 bands, k·p interpolation between the k-points): 3.8 min on 4 vCPUs (Intel Xeon)."]}}